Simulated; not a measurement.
{"formula": "C24H12B2N4O4", "space_group": "P-1", "property": "electric field gradients and quadrupole couplings", "method": {"name": "r²SCAN+rVV10", "program": "dft", "known_error": "In our tests on 74 crystals, 83 quadrupole couplings of various elements lay typically 10% from the measured ones, and within 25% four times in five, though small ones can be far off."}, "notes": ["The gradients are for atoms at rest. Vzz is the tensor's principal value of largest size. A coupling is the size of eQVzz/h, for the isotope's tabulated quadrupole moment Q (Stone, IAEA, INDC(NDS)-0833, 2021). A site's number counts its element's sites in the structure's order.", "Our tests had no ²H, and no ¹⁴N in a molecule. Where water or a CH₃, NH₃ or NH₄ group turns, a measured coupling is an average, and can be far smaller."], "caution": "Some of these results are doubtful; see the notes after them.", "structure": {"cell": {"a": 7.057, "b": 8.482, "c": 9.047, "alpha": 68.12, "beta": 83.23, "gamma": 74.91}, "sites": [["C", "2i", 0.0145, 0.047, 0.2958], ["C", "2i", 0.0545, 0.8673, 0.3643], ["C", "2i", 0.0803, 0.3851, 0.8771], ["C", "2i", 0.1709, 0.1232, 0.2879], ["C", "2i", 0.2387, 0.7675, 0.4219], ["C", "2i", 0.2865, 0.3474, 0.8864], ["C", "2i", 0.2987, 0.0343, 0.9743], ["C", "2i", 0.3557, 0.0231, 0.3456], ["C", "2i", 0.3713, 0.4927, 0.8432], ["C", "2i", 0.3939, 0.1748, 0.9408], ["C", "2i", 0.3942, 0.8412, 0.414], ["C", "2i", 0.4, 0.8657, 0.0324], ["H", "2i", 0.1305, 0.8756, 0.7456], ["H", "2i", 0.1491, 0.264, 0.2363], ["H", "2i", 0.1439, 0.066, 0.9503], ["H", "2i", 0.3285, 0.7598, 0.0559], ["H", "2i", 0.4714, 0.089, 0.3359], ["H", "2i", 0.4634, 0.238, 0.54], ["B", "2i", 0.0416, 0.5911, 0.4686], ["O", "2i", 0.0707, 0.2414, 0.6072], ["O", "2i", 0.2324, 0.5945, 0.4881], ["N", "2i", 0.089, 0.5881, 0.1273], ["N", "2i", 0.436, 0.6145, 0.8059]], "relaxed_in": "r²SCAN+rVV10", "starting_structure": "a measured one from the Crystallography Open Database"}, "values": {"sites": {"C1": {"Vzz_1e21_V_per_m2": 2.29, "asymmetry": 0.22}, "C2": {"Vzz_1e21_V_per_m2": -3.37, "asymmetry": 0.67}, "C3": {"Vzz_1e21_V_per_m2": -3.39, "asymmetry": 0.06}, "C4": {"Vzz_1e21_V_per_m2": 2.68, "asymmetry": 0.13}, "C5": {"Vzz_1e21_V_per_m2": -3.45, "asymmetry": 0.59}, "C6": {"Vzz_1e21_V_per_m2": 1.24, "asymmetry": 0.43}, "C7": {"Vzz_1e21_V_per_m2": 3.0, "asymmetry": 0.49}, "C8": {"Vzz_1e21_V_per_m2": 2.78, "asymmetry": 0.14}, "C9": {"Vzz_1e21_V_per_m2": -3.07, "asymmetry": 0.03}, "C10": {"Vzz_1e21_V_per_m2": 3.72, "asymmetry": 0.19}, "C11": {"Vzz_1e21_V_per_m2": 2.55, "asymmetry": 0.27}, "C12": {"Vzz_1e21_V_per_m2": 3.24, "asymmetry": 0.47}, "H1": {"Vzz_1e21_V_per_m2": 2.85, "asymmetry": 0.06, "isotope": "2H", "quadrupole_coupling_size_MHz": 0.197, "highest_NQR_line_MHz": 0.151}, "H2": {"Vzz_1e21_V_per_m2": 2.86, "asymmetry": 0.06, "isotope": "2H", "quadrupole_coupling_size_MHz": 0.198, "highest_NQR_line_MHz": 0.151}, "H3": {"Vzz_1e21_V_per_m2": 2.85, "asymmetry": 0.08, "isotope": "2H", "quadrupole_coupling_size_MHz": 0.197, "highest_NQR_line_MHz": 0.152}, "H4": {"Vzz_1e21_V_per_m2": 2.71, "asymmetry": 0.08, "isotope": "2H", "quadrupole_coupling_size_MHz": 0.187, "highest_NQR_line_MHz": 0.144}, "H5": {"Vzz_1e21_V_per_m2": 2.85, "asymmetry": 0.06, "isotope": "2H", "quadrupole_coupling_size_MHz": 0.197, "highest_NQR_line_MHz": 0.151}, "H6": {"Vzz_1e21_V_per_m2": 2.87, "asymmetry": 0.05, "isotope": "2H", "quadrupole_coupling_size_MHz": 0.198, "highest_NQR_line_MHz": 0.151}, "B": {"Vzz_1e21_V_per_m2": 2.79, "asymmetry": 0.84, "Vzz_axis": "at 90° to its shortest bond (to O)", "isotope": "11B", "quadrupole_coupling_size_MHz": 2.74, "highest_NQR_line_MHz": 1.52}, "O1": {"Vzz_1e21_V_per_m2": 12.6, "asymmetry": 0.16, "isotope": "17O", "quadrupole_coupling_size_MHz": 7.82, "highest_NQR_line_MHz": 2.33}, "O2": {"Vzz_1e21_V_per_m2": 12.4, "asymmetry": 0.24, "isotope": "17O", "quadrupole_coupling_size_MHz": 7.68, "highest_NQR_line_MHz": 2.28}, "N1": {"Vzz_1e21_V_per_m2": -8.15, "asymmetry": 0.18, "isotope": "14N", "quadrupole_coupling_size_MHz": 4.03, "highest_NQR_line_MHz": 3.2}, "N2": {"Vzz_1e21_V_per_m2": -8.32, "asymmetry": 0.18, "isotope": "14N", "quadrupole_coupling_size_MHz": 4.11, "highest_NQR_line_MHz": 3.27}}}, "ground_state": {"method": "r²SCAN+rVV10", "program": "dft", "energy_above_hull_meV_per_atom": 396, "magnetic_order": "none"}, "notes_on_the_results": {"notes": ["By Löwdin's projections, B's p orbital along the axis of Vzz holds 0.48 electrons, and the two across it 0.69 each on average. These counts move charge from anions to cations, so they compare only between sites with like neighbours, and to about 0.03 electron. In our tests such counts followed large changes of a gradient, but not always those of about 10%.", "Where the asymmetry is near 1, Vzz's sign and axis say little.", "The remaining notes are on the crystal's structure and ground state.", "Its volume ends 6% smaller than in the measured structure from which it began. The calculation leaves out thermal and zero-point expansion.", "In our tests on crystals of molecules, so narrow a gap in r²SCAN+rVV10 was typically 25 to 40% narrower than HSE06's, which may itself be too narrow."]}, "run_times": {"this_property": ["r²SCAN+rVV10 single point with electric field gradients (46 atoms, 80 k-points): 24 s on 16 vCPUs (AMD EPYC).", "r²SCAN+rVV10 single point (46 atoms, 80 k-points): 33 s on 16 vCPUs (AMD EPYC).", "Together these used 15 vCPU-minutes."]}}